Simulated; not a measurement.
{"formula": "LaPuO2Br2", "space_group": "P4mm", "property": "Bader charges", "method": {"name": "r²SCAN+rVV10, with Bader's analysis of the density", "program": "our DFT code", "known_error": "In our tests on over 100 crystals, our DFT code's and VASP's mean charges of an element differed by 0.01 e in the median, and by about 0.3 e at most, in perchlorates, where our DFT code's match a calculation with all the electrons."}, "notes": ["A Bader charge is not an oxidation state: in a salt it's usually smaller, and in an alloy it also counts how the atoms share the space.", "Our own script averages the atoms' charges, and gives any maximum of the density on a bond between two like atoms of a non-metal or metalloid to those atoms.", "The values leave out spin–orbit coupling.", "The remaining notes are on the crystal's structure and ground state.", "A partly filled 5f shell has several states in r²SCAN, and a calculation can end in one that is up to 0.1 eV per atom above the lowest, with another gap and another ranking of the magnetic orders.", "r²SCAN puts the filled 5f levels of plutonium too high and the empty ones too low, so the real gap may be much wider than r²SCAN's, as it was by 1.5 to 2 eV in our tests of three dioxides.", "r²SCAN+rVV10 can choose the wrong magnetic order, or give one to a crystal that really has none."], "caution": "The crystal's structure or ground state is in some doubt; see the notes after the results.", "structure": {"cell": {"a": 4.077, "c": 7.465}, "sites": [["La", "1a", 0, 0, 0], ["Pu", "1b", 0.5, 0.5, 0.3215], ["O", "2c", 0.5, 0, 0.1653], ["Br", "1a", 0, 0, 0.5208], ["Br", "1b", 0.5, 0.5, 0.7992]], "relaxed_in": "r²SCAN+rVV10", "starting_structure": "a calculated one from the Open Quantum Materials Database"}, "values": {"mean_charges_e": {"La": 2.08, "Pu": 2.06, "O": -1.33, "Br": -0.74}, "mean_basin_volumes_Å3": {"La": 19.0, "Pu": 19.2, "O": 12.4, "Br": 30.6}}, "ground_state": {"method": "r²SCAN+rVV10", "program": "our DFT code", "energy_above_hull_meV_per_atom": 4, "magnetic_order": "ferromagnetic", "kind_of_order_is_decided_in_this_method": false}, "notes_on_the_results": {"notes": ["The remaining notes are on the crystal's structure and ground state.", "The crystal's strongest bonds, judged by their lengths, formed layers before its relaxation, and now form a three-dimensional network.", "The ground state's moments on plutonium are the spins alone, without the orbital moments that spin–orbit coupling brings. The real moments on plutonium, and their order, may be quite different, or they may vanish.", "The magnetic order is undecided, since an order that lay near or below parallel spins in rougher runs has no final run on this structure.", "A distortion to a lower symmetry shifts atoms by up to 0.02 Å, which is averaged out in the structure that is given."]}, "run_times": {"this_property": ["Our DFT code, r²SCAN+rVV10 single point with Bader charges (24 atoms, 80 k-points, spin-polarised): 6.4 min on 16 vCPUs (Intel Xeon)."]}}